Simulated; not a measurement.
{"formula": "RbEuCl3", "space_group": "Pnma", "property": "relaxed structure and formation energy", "method": {"name": "r²SCAN+rVV10", "program": "dft"}, "notes": ["A learned potential took the relaxation's first steps, and DFT finished it. No distortion of lower symmetry was looked for, except any that an order of spins or orbitals brings, so the crystal may be unstable against one.", "The hull is built from a list of measured and predicted phases of these elements, in the same method. Most of those were relaxed by a learned potential and then loosely by DFT, which in a few left the potential's cell as it was.", "A label such as Cl1 counts that element's sites, in the structure's order.", "The formation energy is relative to bcc Rb, distorted bcc Eu (antiferromagnetic in r²SCAN+rVV10) and Cl₂ molecules.", "r²SCAN can make the volume of a compound of divalent Eu 5% too small.", "r²SCAN+rVV10 can choose the wrong magnetic order, or give one to a crystal that really has none."], "caution": "Some of these results are doubtful; see the notes after them.", "values": {"formation_energy_eV_per_atom": -2.599, "energy_above_hull_meV_per_atom": 38, "cohesive_energy_eV_per_atom": 4.03, "band_gap_eV": 1.27, "gap_is_direct": true, "least_direct_gap_eV": 1.27, "density_g_per_cm3": 3.56, "volume_Å3_per_atom": 32.06, "magnetic_order": "ferromagnetic", "kind_of_order_is_decided_in_this_method": false, "net_moment_μB_per_formula_unit": 7.0, "dimensions_of_bonding": 3, "is_polar": false, "nearest_neighbours_Å": {"Eu–Cl": 2.83, "Rb–Cl": 3.24}, "neighbours": {"Rb": "8 Cl at 3.24 to 3.80 Å [1 more Cl at 4.42 Å]", "Eu": "6 Cl (2 at 2.83, 2 at 2.84 and 2 at 2.85 Å) [EuCl₆ octahedron]", "Cl1": "2 Eu at 2.83 Å (146° apart) and 2 Rb at 3.24 and 3.28 Å", "Cl2": "2 Eu at 2.84 and 2.85 Å (146° apart) and 3 Rb (1 at 3.27, 1 at 3.50 and 1 at 3.80 Å)"}, "lowest_mixture_of_other_formulas": [{"formula": "RbEu2Cl5", "space_group": "P2_1/c", "share_of_atoms": 0.8, "formation_energy_eV_per_atom": -2.725, "structure_is_from": "the Materials Project"}, {"formula": "RbCl", "space_group": "Pm-3m", "share_of_atoms": 0.2, "formation_energy_eV_per_atom": -2.282, "structure_is_from": "the Materials Project"}], "energy_above_that_mixture_meV_per_atom": 38}, "structure": {"cell": {"a": 7.925, "b": 10.825, "c": 7.475}, "sites": [["Rb", "4c", 0.0723, 0.25, 0.4754], ["Eu", "4a", 0, 0, 0], ["Cl", "4c", 0.468, 0.25, 0.6052], ["Cl", "8d", 0.1986, 0.5537, 0.6926]], "relaxed_in": "r²SCAN+rVV10", "before_relaxation": {"source": "a calculated one from the Open Quantum Materials Database", "space_group": "Pnma", "cell": {"a": 7.872, "b": 10.858, "c": 7.557}, "sites": [["Rb", "4c", 0.0619, 0.25, 0.4788], ["Eu", "4a", 0, 0, 0], ["Cl", "4c", 0.4744, 0.25, 0.5914], ["Cl", "8d", 0.2064, 0.547, 0.7032]]}}, "notes_on_the_results": {"notes": ["Through its 6 Cl, Eu shares corners with 6 Eu (Eu–Cl–Eu 146°). That count leaves out Rb.", "The RbCl in the mixture lies 5 meV per atom below its usual form, which is in space group Fm-3m (COD 9009736).", "Another structure of this formula, one built by analogy with a form of RbSrCl₃, in space group P4/mbm, lies 16 meV per atom above the crystal.", "The relaxed crystal is itself among the listed phases, one built by analogy with a form of RbSrCl₃.", "The magnetic order is undecided, since the lowest states are too close to rank with confidence.", "The band gap is direct, at Γ. Both edges of the gap belong to the majority spin. r²SCAN puts europium's filled 4f states too high, so the real gap may be much wider than r²SCAN's."], "on_the_method": {"known_error": "On compounds with a large volume per atom in our tests, it missed measured formation enthalpies by 0.06 eV per atom and volumes by 1.7% on average. Its competing phases and elements may have used any of our builds. Put on one zero, their energies agreed within 0.13 meV per atom in nine of ten, but about one magnetic run in fifty ended in another state."}}, "run_times": {"relaxation_and_ground_state": ["The learned potential PET-OMat, first guess at the structure, which DFT may not use (20 atoms): 6 s on 4 vCPUs (AMD EPYC).", "r²SCAN+rVV10 single point, 13 runs (spin-polarised): from 9 s (40 atoms, 9 k-points, light settings) to 44 s (20 atoms, 64 k-points) on 16 vCPUs, summing to 5.2 min.", "r²SCAN+rVV10 single point, 8 runs (20 atoms, spin-polarised, light settings): from 33 s to 47 s (both of those: 12 k-points) on 4 vCPUs (Intel Xeon), summing to 5.2 min.", "r²SCAN+rVV10 relaxation (20 atoms, 3×3×3 k-mesh, spin-polarised, 4 steps): 26 s on 16 vCPUs (AMD EPYC).", "r²SCAN+rVV10 single point with band energies, 2 runs (20 atoms, 64 k-points, spin-polarised): 53 s (bands at 4 k-points) and 65 s (bands at 54 k-points) on 16 vCPUs (Intel Xeon).", "Together these used 2.4 vCPU-hours."]}}